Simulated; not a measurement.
{"material": "amorphous Si₅₄Al₄₆ oxynitride with 45% N", "family": "silicate glasses and oxynitrides", "design": {"base": "Si", "second": "Al", "second_percent": 46, "third": null, "third_percent": 0, "fourth": null, "fourth_percent": 0, "nitrogen": 45}, "nominal_atomic_percent": {"Al": 18.81, "N": 26.59, "O": 32.5, "Si": 22.09}, "method": "One cell of this glass, which learned potentials quenched from the melt and DFT then relaxed. One cell's values scatter about the glass's. Springs kept the hot anions from pairing. So fast a quench leaves more disorder than a real glass has, and the composition may really crystallise or unmix. VASP then calculated the cells in r²SCAN+rVV10 at one k-point, without spin. A cell counts as relaxed if no force is over 0.15 eV/Å. A learned potential proposes how the ions follow a strain or a field, and directions in which it slides are pinned. That can leave one cell's modulus a fifth too high. The moduli are Voigt's averages, an upper bound. Neighbours are counted within 1.32 times the cation's usual distance to its three nearest anions, and their means are over the cations. The mean bond length averages each kind of bond's median. The formation energy is from the elements' crystals and molecules, whose runs had their own cutoff and k-meshes, with no correction. The electrons' responses are plain r²SCAN's. The spectrum is of independent electrons on a finer mesh, with the empty bands raised by HSE06's shift. Tauc's line is fitted where α is 30,000 to 200,000 per cm, and no gap is given where it ends well below the cells' lowest transitions. The index is at 633 nm, from ε∞ in a finite field, with that spectrum's dispersion.", "check_against_measurements": {"summary": "Against measurements on dense films and bulk glasses of oxides and oxynitrides, this method's mean error, and its root-mean-square error in a change, were: density 1% low and 5% (45 cases); Young's modulus 18% low and 21% (29 cases); index 1% high and 3% (34 cases); dielectric constant κ 3% low and 37% (76 cases); Tauc gap 13% low and 23% (31 cases, and 1 with no value). Over amorphous materials of all sorts, they were 1% high and 2% for 50 bond lengths, and 1% high and 13% for 53 coordination numbers. No formation energy or thermal conductivity was compared.", "properties": {"density": {"bar": "met", "least_change_taken_as_resolved": "12%"}, "Young's modulus": {"bar": "missed, with an error in a change of 21% (23% among films), against a bar of 11% and 64% for predicting no change", "least_change_taken_as_resolved": "26%"}, "refractive index": {"bar": "missed, with an error in a change of 4.1% among films, against a bar of 3.5% and 19% for predicting no change", "least_change_taken_as_resolved": "7%"}, "dielectric constant κ": {"bar": "missed, with an error in a change of 37% (45% among films), against a bar of 15% and 90% for predicting no change", "least_change_taken_as_resolved": "45%"}, "Tauc gap": {"bar": "missed, with an error in a change of 23%, against a bar of 9% and 39% for predicting no change", "least_change_taken_as_resolved": "26%"}, "mean bond length": {"bar": "missed, with an error in a change of 2.7% among films, against a bar of 2% and 22% for predicting no change", "least_change_taken_as_resolved": "4%"}, "mean coordination number": {"bar": "missed, with an error in a change of 13% (15% among films), against a bar of 10% and 69% for predicting no change", "least_change_taken_as_resolved": "17%"}}}, "atoms_in_the_cell": {"Al": 19, "N": 27, "O": 32, "Si": 22}, "density_g_per_cm3": 2.99, "youngs_modulus_gpa": 175.395, "mean_coordination": 4.098, "mean_bond_length_angstrom": 1.761, "formation_energy_ev_per_atom": -2.16, "static_dielectric_constant": 7.864, "refractive_index": 1.819, "tauc_gap_ev": 5.076, "bulk_modulus_gpa": 125.536, "shear_modulus_gpa": 69.209, "electronic_dielectric_constant": 3.24, "hse06_gap_between_levels_at_gamma_ev": 4.447, "failures": [], "structure_from_the_learned_potential": {"cubic_cell_side_angstrom": 10.391, "positions_angstrom": {"Al": [[2.09, 7.382, 2.079], [0.247, 5.982, 0.912], [5.935, 5.011, 3.378], [3.766, 8.919, 4.024], [5.684, 3.109, 1.749], [2.778, 1.724, 4.076], [8.02, 6.592, 4.288], [1.02, 9.912, 9.485], [6.344, 1.961, 4.508], [9.227, 5.174, 7.402], [1.116, 2.923, 7.084], [7.007, 8.857, 10.023], [2.712, 2.181, 10.003], [7.316, 0.512, 6.923], [4.419, 0.379, 6.289], [6.72, 9.594, 4.28], [2.705, 4.323, 2.033], [7.293, 1.495, 10.056], [4.677, 5.95, 0.598]], "N": [[2.341, 7.178, 7.286], [4.149, 9.358, 7.385], [3.79, 5.856, 9.294], [8.052, 8.094, 0.928], [10.182, 1.75, 6.817], [1.31, 1.095, 10.3], [9.751, 2.069, 1.831], [2.448, 8.492, 9.487], [4.567, 4.586, 2.03], [6.042, 0.313, 5.52], [1.478, 5.706, 2.373], [5.67, 4.074, 8.474], [7.095, 7.988, 5.261], [9.83, 9.754, 2.641], [8.844, 9.833, 6.515], [4.349, 2.081, 7.045], [7.019, 9.008, 8.032], [9.73, 1.893, 4.241], [6.493, 5.795, 0.179], [5.508, 6.806, 7.332], [4.106, 7.327, 4.961], [1.237, 9.907, 7.646], [3.694, 7.355, 1.343], [1.115, 5.904, 9.733], [5.275, 8.343, 9.763], [3.765, 4.889, 6.509], [7.058, 6.294, 2.813]], "O": [[10.376, 3.491, 10.108], [8.267, 4.622, 8.742], [2.388, 3.744, 0.406], [5.039, 1.551, 2.225], [3.89, 10.015, 0.938], [9.021, 5.56, 1.099], [0.456, 7.733, 1.37], [5.341, 9.421, 3.027], [2.198, 2.73, 5.664], [9.753, 6.754, 4.123], [8.833, 6.89, 7.022], [1.908, 3.079, 3.077], [2.157, 3.084, 8.52], [7.581, 2.128, 5.885], [0.488, 4.488, 7.726], [6.271, 5.499, 5.077], [4.435, 1.968, 9.794], [8.941, 1.332, 9.815], [6.61, 3.316, 3.309], [10.119, 4.316, 3.569], [6.56, 0.107, 0.596], [4.38, 2.716, 4.546], [6.586, 1.452, 8.412], [0.688, 9.88, 5.124], [2.084, 8.604, 3.358], [9.106, 4.182, 5.938], [7.517, 0.592, 3.358], [9.9, 9.375, 10.113], [1.739, 0.726, 3.069], [6.819, 3.097, 0.301], [1.669, 5.779, 5.013], [3.448, 0.135, 4.813]], "Si": [[6.932, 4.508, 9.587], [5.251, 0.069, 1.676], [0.21, 2.855, 3.108], [8.103, 8.326, 6.814], [5.394, 8.374, 8.082], [9.59, 8.789, 1.18], [0.931, 9.833, 3.551], [0.538, 5.682, 3.84], [3.755, 3.254, 6.002], [10.24, 1.929, 0.185], [1.193, 4.246, 9.338], [9.097, 0.921, 2.969], [3.831, 8.558, 0.176], [5.669, 6.923, 5.63], [2.554, 8.855, 7.695], [2.917, 6.332, 5.898], [4.698, 5.386, 7.943], [9.148, 2.577, 5.719], [7.672, 6.431, 1.262], [2.365, 6.737, 8.999], [5.194, 2.433, 8.427], [0.047, 0.05, 6.533]]}}, "structure_relaxed_by_dft": {"cubic_cell_side_angstrom": 10.392, "positions_angstrom": {"Al": [[2.079, 7.381, 2.078], [0.234, 5.973, 0.91], [5.946, 5.011, 3.379], [3.767, 8.913, 4.02], [5.682, 3.107, 1.753], [2.78, 1.722, 4.08], [8.012, 6.581, 4.298], [1.022, 9.917, 9.48], [6.349, 1.959, 4.509], [9.229, 5.181, 7.41], [1.117, 2.932, 7.082], [7.01, 8.866, 10.014], [2.714, 2.184, 10.0], [7.325, 0.522, 6.922], [4.428, 0.377, 6.282], [6.725, 9.591, 4.273], [2.705, 4.318, 2.04], [7.295, 1.495, 10.053], [4.665, 5.943, 0.597]], "N": [[2.346, 7.183, 7.279], [4.155, 9.359, 7.382], [3.786, 5.857, 9.289], [8.045, 8.1, 0.915], [10.184, 1.758, 6.82], [1.315, 1.095, 10.3], [9.758, 2.06, 1.831], [2.451, 8.496, 9.479], [4.568, 4.591, 2.041], [6.054, 0.308, 5.517], [1.468, 5.697, 2.37], [5.675, 4.073, 8.472], [7.1, 7.99, 5.271], [9.831, 9.752, 2.641], [8.853, 9.842, 6.527], [4.355, 2.076, 7.04], [7.022, 9.016, 8.037], [9.719, 1.898, 4.245], [6.482, 5.804, 0.168], [5.51, 6.813, 7.333], [4.108, 7.318, 4.958], [1.246, 9.918, 7.64], [3.687, 7.352, 1.341], [1.11, 5.91, 9.732], [5.273, 8.36, 9.765], [3.768, 4.89, 6.508], [7.056, 6.305, 2.814]], "O": [[10.383, 3.497, 10.121], [8.272, 4.624, 8.75], [2.394, 3.745, 0.41], [5.036, 1.551, 2.224], [3.884, 10.016, 0.946], [9.007, 5.562, 1.099], [0.447, 7.724, 1.376], [5.34, 9.419, 3.025], [2.201, 2.729, 5.663], [9.746, 6.75, 4.133], [8.841, 6.898, 7.047], [1.906, 3.08, 3.083], [2.161, 3.087, 8.518], [7.578, 2.134, 5.892], [0.49, 4.497, 7.728], [6.291, 5.498, 5.081], [4.432, 1.96, 9.785], [8.944, 1.331, 9.818], [6.61, 3.312, 3.308], [10.118, 4.313, 3.582], [6.562, 0.111, 0.597], [4.384, 2.704, 4.547], [6.592, 1.453, 8.409], [0.69, 9.869, 5.126], [2.084, 8.605, 3.354], [9.102, 4.191, 5.947], [7.513, 0.592, 3.353], [9.91, 9.364, 10.105], [1.74, 0.728, 3.07], [6.81, 3.094, 0.299], [1.677, 5.774, 5.006], [3.452, 0.128, 4.81]], "Si": [[6.932, 4.513, 9.59], [5.251, 0.069, 1.674], [0.203, 2.852, 3.113], [8.11, 8.335, 6.822], [5.397, 8.381, 8.086], [9.585, 8.787, 1.174], [0.929, 9.833, 3.55], [0.535, 5.682, 3.841], [3.76, 3.253, 6.003], [10.247, 1.927, 0.188], [1.198, 4.252, 9.339], [9.097, 0.922, 2.972], [3.83, 8.558, 0.179], [5.673, 6.921, 5.634], [2.559, 8.862, 7.686], [2.923, 6.332, 5.895], [4.704, 5.391, 7.942], [9.146, 2.583, 5.728], [7.658, 6.44, 1.259], [2.36, 6.738, 8.992], [5.199, 2.431, 8.421], [0.052, 0.057, 6.533]]}}, "run_times": ["melt and quench on the learned potential PET-MAD-S 1.6 (with VASP's single points, to correct its pressure), 6 runs (98 to 100 atoms): 5,853 to 6,246 s each on 4 vCPUs (AMD EPYC).", "r²SCAN+rVV10 relaxation in VASP, 6 runs (98 to 100 atoms): 224 to 401 s each on 16 vCPUs (AMD EPYC, Intel Xeon).", "r²SCAN response to a field in VASP, 4 runs (98 to 100 atoms): 450 to 994 s each on 16 vCPUs (AMD EPYC, Intel Xeon).", "r²SCAN+rVV10 force constants in VASP, 4 runs (98 to 100 atoms): 346 to 1,353 s each on 16 vCPUs (AMD EPYC).", "r²SCAN+rVV10 elastic constants in VASP, 6 runs (98 to 100 atoms): 608 to 893 s each on 16 vCPUs (AMD EPYC, Intel Xeon).", "HSE06 levels in VASP, 4 runs (98 to 100 atoms): 66 to 132 s each on 16 vCPUs (AMD EPYC, Intel Xeon).", "r²SCAN optical spectrum in VASP, 4 runs (98 to 100 atoms): 368 to 443 s each on 16 vCPUs (AMD EPYC, Intel Xeon)."]}